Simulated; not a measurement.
{"formula": "Cu2O3", "space_group": "Fdd2", "property": "Seebeck coefficient against doping and temperature", "of": {"carriers": "holes"}, "method": {"name": "Boltzmann equation at a constant relaxation time, on r²SCAN's bands with spin–orbit coupling", "program": "The DFT code and BoltzTraP2 26.3.1", "known_error": "In our tests on 18 doped crystals with gaps under 1 eV in r²SCAN, it missed 76 measured coefficients by 24 μV/K in the median, and nine in ten by under 100."}, "notes": ["BoltzTraP2 interpolated the bands from 206 k-points that symmetry leaves distinct, and misses further points near the edges by about 1 meV.", "The undoped values hang on the gap, and the coefficient above all on the assumption that electrons and holes have the same relaxation time.", "Each mass is that of one parabolic band with as many holes and the same conductivity or Seebeck coefficient. Those are of the holes alone, and count the undoped crystal's own among them.", "The values without an axis are for grains of all orientations side by side.", "While one sign of carrier conducts, the coefficient depends on how the relaxation time changes with energy, and not on its length. The second set of values has scattering in proportion to the density of states, which in doped crystals missed measurements by more, nearly always falling short, and sometimes had the wrong sign.", "Doping only moves the Fermi level in the static crystal's bands, which is crude at 10²¹ per cm³. Phonon drag and polarons are left out, and whether the crystal can be so doped or so heated isn't calculated."], "caution": "Some of these results are doubtful; see the notes after them.", "structure": {"cell": {"a": 9.577, "b": 11.875, "c": 3.446}, "sites": [["Cu", "16b", 0.1165, 0.2031, 0], ["O", "8a", 0, 0, 0.0763], ["O", "16b", 0.018, 0.3318, 0.1223]], "relaxed_in": "r²SCAN", "starting_structure": "a calculated one from the Alexandria database"}, "values": {"net_doping_per_cm3": [1e+18, 1e+19, 1e+20, 1e+21], "seebeck_coefficient_microvolt_per_K": {"300 K": [493, 658, 465, 268], "600 K": [-314, -293, 101, 304], "900 K": [-236, -235, -215, 137]}, "seebeck_coefficient_with_scattering_by_density_of_states_microvolt_per_K": {"300 K": [-565, 545, 434, 243], "600 K": [-375, -386, -397, 221], "900 K": [-259, -260, -276, -244]}, "seebeck_coefficient_by_axis_microvolt_per_K": {"a": {"300 K": [440, 674, 482, 284], "600 K": [-328, -310, 68, 305], "900 K": [-248, -247, -231, 114]}, "b": {"300 K": [519, 656, 462, 266], "600 K": [-303, -277, 139, 316], "900 K": [-227, -225, -199, 167]}, "c": {"300 K": [521, 648, 454, 257], "600 K": [-307, -284, 112, 296], "900 K": [-229, -228, -206, 141]}}, "conductivity_over_relaxation_time_1e18_per_ohm_m_s": {"300 K": [0.004, 0.03, 0.3, 2.9], "600 K": [0.62, 0.55, 0.39, 2.2], "900 K": [3.5, 3.4, 2.8, 2.4]}, "conductivity_over_relaxation_time_by_axis_1e18_per_ohm_m_s": {"a": {"300 K": [0.004, 0.029, 0.29, 2.9], "600 K": [0.74, 0.66, 0.44, 2.3], "900 K": [4.2, 4.1, 3.4, 2.6]}, "b": {"300 K": [0.0024, 0.019, 0.19, 1.8], "600 K": [0.35, 0.32, 0.24, 1.4], "900 K": [2.0, 2.0, 1.7, 1.6]}, "c": {"300 K": [0.0055, 0.043, 0.43, 4.1], "600 K": [0.77, 0.69, 0.5, 2.9], "900 K": [4.2, 4.1, 3.5, 3.0]}}, "undoped_seebeck_coefficient_microvolt_per_K": {"300 K": -547, "600 K": -316, "900 K": -237}, "undoped_seebeck_coefficient_with_scattering_by_density_of_states_microvolt_per_K": {"300 K": -711, "600 K": -374, "900 K": -259}, "undoped_seebeck_coefficient_by_axis_microvolt_per_K": {"a": {"300 K": -585, "600 K": -329, "900 K": -248}, "b": {"300 K": -525, "600 K": -305, "900 K": -227}, "c": {"300 K": -522, "600 K": -309, "900 K": -229}}, "undoped_conductivity_over_relaxation_time_1e18_per_ohm_m_s": {"300 K": 0.0048, "600 K": 0.63, "900 K": 3.5}, "undoped_conductivity_over_relaxation_time_by_axis_1e18_per_ohm_m_s": {"a": {"300 K": 0.0056, "600 K": 0.75, "900 K": 4.2}, "b": {"300 K": 0.0027, "600 K": 0.36, "900 K": 2.0}, "c": {"300 K": 0.0061, "600 K": 0.78, "900 K": 4.2}}, "undoped_carriers_of_each_sign_per_cm3": {"300 K": 1.9e+17, "600 K": 2.8e+19, "900 K": 1.8e+20}, "fermi_level_below_the_valence_band_top_eV": {"300 K": [-0.2, -0.15, -0.09, -0.02], "600 K": [-0.28, -0.28, -0.21, -0.1], "900 K": [-0.32, -0.32, -0.3, -0.18]}, "conductivity_mass_in_electron_masses": {"300 K": [9.3, 9.3, 9.3, 9.6], "600 K": [13, 13, 13, 13], "900 K": [16, 16, 16, 16]}, "seebeck_mass_in_electron_masses": {"300 K": [17, 17, 17, 17], "600 K": [12, 12, 12, 12], "900 K": [9.1, 9.1, 9.1, 9.0]}, "highest_power_factor_over_relaxation_time_1e10_W_per_m_K2_s": {"300 K": 21, "600 K": 20, "900 K": 4.5}, "doping_at_that_power_factor_per_cm3": {"300 K": 1e+21, "600 K": 1e+21, "900 K": 1e+21}, "seebeck_coefficient_at_that_power_factor_microvolt_per_K": {"300 K": 268, "600 K": 304, "900 K": 137}, "gap_of_these_bands_eV": 0.41}, "ground_state": {"method": "r²SCAN", "program": "dft", "energy_above_hull_meV_per_atom": 73, "magnetic_order": "none"}, "notes_on_the_results": {"notes": ["The undoped crystal's own electrons and holes change the coefficient by 10 μV/K or more up to 10¹⁸ per cm³ at 300 K, up to 10²⁰ at 600 K and up to 10²¹ at 900 K, and the second set's often at heavier doping and lower temperature too. Those values, of which some even have their sign reversed, hang on the gap, and on giving electrons and holes the same relaxation time. r²SCAN usually makes a gap too narrow. HSE06 gives these bands a gap of 1.52 eV.", "The holes are so heavy that they may hop rather than move in bands, which the calculation assumes.", "The bands have a gap of 0.41 eV, against a gap of 0.42 eV without spin–orbit coupling.", "Within 0.3 eV of their top, the valence bands have maxima at a point near k = (1, 0.57, 0.2) (2 valleys), at a point near k = (0.01, 0.87, 0.36) (2 valleys, in one spin–orbit branch, 0.02 eV lower), at a point near k = (0, 1, 0.38) (2 valleys, 0.04 eV lower), at the zone-boundary point k = (1, 0, 0) (one valley, 0.05 eV lower) and further off at other points. Here k is in the reciprocal axes of the conventional cell. Valleys with a barrier of under 15 meV between them count as one. Where the coupling parts the spins, a valley that is named for a point may lie beside it.", "The highest power factor is sought among the dopings of 10¹⁷ to 10²¹ per cm³ that give the coefficient the carriers' own sign, and leave the Fermi level within 0.5 eV of the gap. At 300, 600 and 900 K it is still rising at one of those limits.", "The remaining notes are on the crystal's structure and ground state.", "In r²SCAN, a gap as narrow as this crystal's is often half the real one, or less."]}, "run_times": {"this_property": ["r²SCAN+SOC single point with band energies, 2 runs (10 atoms, 192 k-points): 12 s (bands at 82 k-points) and 13 s (bands at 152 k-points) on 16 vCPUs (AMD EPYC).", "BoltzTraP2, band interpolation and Boltzmann transport (10 atoms, 22 bands, 206 irreducible k-points): 11 s on 4 vCPUs (AMD EPYC).", "BoltzTraP2, band interpolation and search for valleys (10 atoms, 22 bands, 206 irreducible k-points): 5 s on 4 vCPUs (AMD EPYC).", "Together these used 7.7 vCPU-minutes."]}}